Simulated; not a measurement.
{"formula": "LaC", "space_group": "C2/m", "property": "orbital make-up of the electronic states", "method": {"name": "r²SCAN+rVV10, with Löwdin's projections of the states", "program": "our DFT code", "known_error": "In our tests on 61 crystals, our DFT code and VASP agreed within 0.05 eV on a centre and 1 point on a share nine times in ten, but another choice of orbitals often changes a share by 10 to 60% of itself, and typically moves a centre by 0.1 eV, or by 0.3 for an early metal's d and 0.7 for a metal's p."}, "notes": ["Our DFT code projects the states on free atoms' orbitals, made orthogonal by Löwdin's method, and our own script averages over energy, so counts and shares are approximate.", "A shell's centre is the mean energy of the middle 80% of its filled states, over all its element's atoms, and its marks are the means around their 10% and 90% points. Its count includes its share of the bonds, so a formally empty shell has one too.", "Energies are from the Fermi level, and states are counted down to −12 eV, or −17 for La 5d and C 2p. A shell may have gaps between its marks, so its centre is a mean and needn't be a level. Weight in a distant band can pull a mark far out, and the centre too.", "Densities of states are of both spins, and are converged to about 5%, except beside narrow peaks and in dips. Those at the Fermi level are averaged over about 0.1 eV, so beside a steep edge they take in its tail.", "The rest of the states lies in shells that aren't named, such as most elements' outer s, or in no orbital, as between the atoms. Most metals' empty p shells aren't projected on, so their neighbours' counts and shares take in part of that weight.", "The d shell of La is wide enough to take in part of the neighbours' states, so its weight in the filled states and at the Fermi level can be too high.", "The f shell of La is empty in the free atom, so its count is mixed in from other states, and its weight in the filled states and at the Fermi level depends much on the projection."], "structure": {"cell": {"a": 7.831, "b": 3.772, "c": 6.733, "beta": 94.69}, "sites": [["La", "4i", 0.1302, 0, 0.2829], ["C", "4i", 0.4206, 0, 0.4532]], "relaxed_in": "r²SCAN+rVV10", "starting_structure": "a calculated one from the Alexandria database"}, "values": {"filled_shells": {"La 5d": {"electrons_per_atom": 1.9, "centre_eV": -2.25, "lower_mark_eV": -6.8, "upper_mark_eV": -0.3}, "La 4f": {"electrons_per_atom": 0.1, "centre_eV": -2.22, "lower_mark_eV": -5.9, "upper_mark_eV": -0.2}, "C 2p": {"electrons_per_atom": 2.9, "centre_eV": -4.14, "lower_mark_eV": -9.2, "upper_mark_eV": -1.4}}, "states_at_the_fermi_level_per_eV_per_atom": 0.52, "mean_states_per_eV_per_atom_in_ranges_from_the_fermi_level": {"−1.5 to 0 eV": 0.59, "−0.3 to 0 eV": 0.56, "0 to 0.3 eV": 0.52, "0 to 1.5 eV": 0.81}, "shares_at_the_fermi_level_percent": {"La 5d": 53, "C 2p": 21, "La 4f": 7, "the rest": 19}, "states_at_the_fermi_level_per_eV_per_atom_of_its_element": {"La 5d": 0.55, "La 4f": 0.076, "C 2p": 0.22}}, "ground_state": {"method": "r²SCAN+rVV10", "program": "our DFT code", "energy_above_hull_meV_per_atom": 7, "magnetic_order": "none"}, "notes_on_the_results": {"notes": ["Within 1.5 eV of the Fermi level the density of states, per eV and atom and averaged over about 0.1 eV, is highest (1.62) at +1.45 eV. Within 1.5 eV of the Fermi level it is lowest (0.31) at −1.15 eV.", "The remaining notes are on the crystal's structure and ground state.", "The crystal's relaxation began in space group P-1 with 4 atoms in the primitive cell, and ended within 0.03 Å of the higher symmetry of space group C2/m."]}, "run_times": {"this_property": ["Our DFT code, r²SCAN+rVV10 single point with density of states (4 atoms, 594 k-points, 3,230-point k-mesh for the density of states): 25 s on 16 vCPUs (AMD EPYC)."]}}